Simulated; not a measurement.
{"formula": "V2SeS3", "space_group": "Pm", "property": "magnetic ordering temperature, exchange couplings and magnons", "method": {"name": "r²SCAN linear response, with a classical Monte Carlo", "program": "The DFT code and UppASD 6.0.2"}, "notes": ["The spins are turned slightly, with all the electrons free to relax, and the energy is mapped on E = −Σ J e·e over pairs of unit vectors, so a positive J favours parallel spins.", "The Curie–Weiss temperature is much rougher than an ordering temperature, and can have the wrong sign where couplings compete.", "A coupling's neighbours are the number of such pairs that an atom of its first site has, on average.", "An element's sites are numbered as they come in the structure.", "The remaining notes are on the crystal's structure and ground state.", "Without a U, r²SCAN+rVV10 can turn an insulating sulfide or selenide with moments into a metal, as r²SCAN did GaV₄S₈ in our tests, though most such metals had no gap in HSE06 either.", "r²SCAN+rVV10 can give a metal moments that are too large, or that the real one lacks, and can choose the wrong order."], "caution": "Some of these results are doubtful; see the notes after them.", "structure": {"cell": {"a": 5.782, "b": 3.266, "c": 5.821, "beta": 89.82}, "sites": [["V", "1a", 0, 0, 0], ["V", "1b", 0.459, 0.5, -0.0043], ["Se", "1a", 0.6515, 0, 0.7318], ["S", "1a", 0.315, 0, 0.2455], ["S", "1b", 0.1487, 0.5, 0.7452], ["S", "1b", 0.8107, 0.5, 0.2216]], "relaxed_in": "r²SCAN+rVV10", "starting_structure": "a calculated one from the Open Quantum Materials Database"}, "values": {"curie_temperature_K": 369, "mean_field_temperature_K": 636, "curie_weiss_temperature_K": 636, "model_keeps_the_order": true, "magnon_bandwidth_meV": 478, "mean_spins_with_what_they_induce_μB": {"V1": 1.07, "V2": 0.99}, "chief_couplings": [{"pair": "V1–V2", "distance_Å": 3.12, "neighbours": 2, "J_meV": 51.0}, {"pair": "V1–V2", "distance_Å": 3.53, "neighbours": 2, "J_meV": 3.1}, {"pair": "V1–V2", "distance_Å": 5.57, "neighbours": 2, "J_meV": 1.0}, {"pair": "V1–V2", "distance_Å": 5.81, "neighbours": 2, "J_meV": 4.1}, {"pair": "V1–V2", "distance_Å": 6.59, "neighbours": 2, "J_meV": 0.9}, {"pair": "V1–V1", "distance_Å": 3.27, "neighbours": 2, "J_meV": 22.3}, {"pair": "V2–V2", "distance_Å": 3.27, "neighbours": 2, "J_meV": 10.9}]}, "ground_state": {"method": "r²SCAN+rVV10", "program": "dft", "energy_above_hull_meV_per_atom": 52, "magnetic_order": "ferromagnetic", "kind_of_order_is_decided_in_this_method": false}, "notes_on_the_results": {"notes": ["In this calculation it is a metal. The moment on Se (0.13 μB) counts as induced, and not as a spin. Induced moments are by Hirshfeld's partitioning.", "All of one atom's couplings add up to: V1 +168, V2 +161 meV. The model fades them out between 12 and 24 Å, and each sum is of the faded ones, though the chief couplings are given whole.", "In the model this order is stable against every small turn, so no spiral, canting or other order lies lower.", "In one direction its order has next to no stiffness, since its layers or chains are hardly coupled or since couplings cancel, and a lone layer or chain of such spins never quite orders. So the Monte Carlo's figure is only an estimate: the temperature at which the order spreads across the finite sample that was simulated, or across one of its layers. Whether and where the real crystal orders would depend on its anisotropy and on quantum fluctuations, which are left out.", "The magnons are from linear spin-wave theory without anisotropy, and the stiffness D of ħω = Dq² is 616 meV Å², the geometric mean of three principal values that run from 190 to 1300. That is an exchange stiffness A of 4.6 pJ/m. But the long waves depend too much on distant couplings for that to be given as a value. The higher magnons would be broadened by the electrons' spin flips. The model holds these small moments at a fixed size, so its magnons may be far off.", "The response is on a k-mesh of 864 points, with a smearing of 0.1 eV.", "Moments this small change their size as they turn, which the model leaves out, so the temperatures may be wrong by a factor of two or more.", "A metal's distant couplings converge slowly. In our test on 142 metals of up to 16 atoms, by the force theorem, a k-mesh 1.5 times as fine, with the couplings faded out by 36 Å, changed the mean-field temperature by a median 1%. It changed those stiffnesses and magnon speeds that we would give as values by a median 3%, and one in ten by over 14%, and it reversed the order's stability against small turns in 9 of the metals.", "The remaining notes are on the crystal's structure and ground state.", "The magnetic order is undecided, since the lowest states are too close to rank with confidence."]}, "run_times": {"this_property": ["r²SCAN single point (6 atoms, 128 k-points, spin-polarised, light settings): 11 s on 4 vCPUs (AMD EPYC).", "r²SCAN single point with exchange couplings (6 atoms, 864 k-points, spin-polarised): 7.9 min on 8 vCPUs (Intel Xeon).", "UppASD, classical Heisenberg Monte Carlo temperature scan with the model's ground state and spin waves (2 spins and 1,054 couplings per cell, supercells of some thousands of spins): 6.2 min on 2 vCPUs (AMD EPYC).", "Together these used 76 vCPU-minutes."]}}